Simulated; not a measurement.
{"formula": "KNa2AgCl4", "space_group": "Cmcm", "property": "Bader charges", "method": {"name": "r²SCAN+rVV10, with Bader's analysis of the density", "program": "our DFT code", "known_error": "In our tests on over 100 crystals, our DFT code's and VASP's mean charges of an element differed by 0.01 e in the median, and by about 0.3 e at most, in perchlorates, where our DFT code's match a calculation with all the electrons."}, "notes": ["Sites are numbered by element in the order of the structure's list, and are given only where an element's atoms differ by 0.05 e or more.", "A Bader charge is not an oxidation state: in a salt it's usually smaller, and in an alloy it also counts how the atoms share the space.", "Our own script averages the atoms' charges, and gives any maximum of the density on a bond between two like atoms of a non-metal or metalloid to those atoms.", "The remaining notes are on the crystal's structure and ground state.", "r²SCAN+rVV10 puts Cu's and Ag's filled d levels too high, so such a compound's gap is typically 1 to 2 eV too narrow, and can close."], "values": {"mean_charges_e": {"K": 0.86, "Na": 0.89, "Ag": 0.51, "Cl": -0.79}, "charges_of_unlike_sites_e": {"Cl1": -0.87, "Cl2": -0.7, "Cl3": -0.78}, "mean_basin_volumes_Å3": {"K": 20.9, "Na": 9.4, "Ag": 21.5, "Cl": 33.8}}, "structure": {"cell": {"a": 4.102, "b": 13.793, "c": 13.88}, "sites": [["K", "4c", 0, 0.1339, 0.25], ["Na", "8f", 0, 0.3753, 0.0487], ["Ag", "4c", 0, 0.8616, 0.25], ["Cl", "4a", 0, 0, 0], ["Cl", "4c", 0, 0.4686, 0.25], ["Cl", "8f", 0, 0.2593, 0.6116]], "relaxed_in": "r²SCAN+rVV10", "starting_structure": "a calculated one from the Alexandria database"}, "ground_state": {"method": "r²SCAN+rVV10", "program": "our DFT code", "energy_above_hull_meV_per_atom": 47, "magnetic_order": "none"}, "run_times": {"this_property": ["Our DFT code, r²SCAN+rVV10 single point with Bader charges (16 atoms, 96 k-points): 66 s on 4 vCPUs (Intel Xeon)."]}}